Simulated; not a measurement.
{"formula": "KYbP3O9", "space_group": "P-6c2", "property": "lattice thermal conductivity", "of": {"temperature_K": 300}, "method": {"name": "the phonons' Boltzmann equation with three-phonon, four-phonon and isotope scattering but none by electrons, and wave-like tunnelling between branches, on forces from r²SCAN", "program": "The DFT code, phono3py 4.13 and FourPhonon 1.3, with our own scripts for the force constants", "known_error": "In our tests near 300 K, some in PBEsol, crystals that were too anharmonic for this method or had imaginary modes came out at 0.3 to 4 times the measured value."}, "notes": ["The crystal is taken as perfectly ordered, and any mixing of its elements on one kind of site, as in a solid solution, would usually lower the conductivity, and greatly if their masses differ widely.", "In r²SCAN the crystal has no gap, or one of under 0.1 eV. Heat that electrons carry, which is most of a good metal's, is left out, and so is their scattering of phonons. In our test, InAs, InSb and black phosphorus, whose calculated gaps are under 0.1 eV, came within 13% of their measured conductivities. Cu, TiC and θ-TaN came within 15% of the lattice's part in published calculations that have that scattering, but W was 4 times as high. Al was about 2 to 3.5 times as high as published even without it. TiN, HfN, TaC and NbC, which were checked for their high values, were 4 to 9 times as high as published lattice parts.", "An element's sites are numbered in the order in which the structure lists them.", "The supercells' electrons are smeared by 0.2 eV, which weakens any anomaly that comes from the Fermi surface.", "Wavevectors q are in the reciprocal axes of the conventional cell.", "The values leave out spin–orbit coupling.", "The remaining notes are on the crystal's structure and ground state.", "r²SCAN binds trivalent Yb too weakly, by about 0.6 eV for each Yb atom beyond its usual error, and divalent YbCl₂ by 0.4, in our tests against measurement."], "caution": "Some of these results are doubtful; see the notes after them.", "structure": {"cell": {"a": 6.846, "c": 10.436}, "sites": [["K", "2a", 0, 0, 0], ["Yb", "2c", "1/3", "2/3", 0], ["P", "6k", 0.4347, 0.0661, 0.25], ["O", "6k", 0.4418, 0.3036, 0.25], ["O", "12l", 0.0516, 0.3815, 0.1275]], "relaxed_in": "r²SCAN", "starting_structure": "a guess, made by putting other elements into another crystal's structure, and relaxing or resizing it with learned potentials"}, "values": {"conductivity_W_per_m_K": null}, "ground_state": {"method": "r²SCAN", "program": "dft", "energy_above_hull_meV_per_atom": 59, "magnetic_order": "none"}, "notes_on_the_results": {"notes": ["The conductivity isn't settled, since the calculation gives its phonons a mean width of 25.4% of their frequencies, counting none as over 100%, which is too wide for the method, whose limit is 8%. That width may be the method's error, since the crystal has stiff bonds, with phonons up to 1289 cm⁻¹, and where such bonds swing, as in a molecular ion, this method can overstate four-phonon scattering. Without four-phonon scattering, whose calculated rates are unsure once they are so high, the mean width would be 6.7%. The fitted force constants give no imaginary phonon.", "The solution itself came to 0.69 W/(m K), as a mean over directions. That and the figures below may be far off, and count as no values. In our tests, crystals that were too anharmonic mostly came out at 0.4 to 0.9 times their measured conductivities, but CuI at 4 times. The force constants were fitted to the forces in 50 randomly displaced supercells, without the long-range forces of Born charges, which need a gap.", "By direction, the solution came to 0.58 W/(m K) in the plane of a and b, and 0.91 along c.", "The heat capacity is 1.83 MJ/(m³ K). In displacements as large as classical thermal motion's, the cubic forces are 15% of the harmonic ones. The strongest bonds set that figure, which says little of a loosely held atom. Over all the modes, most of which carry little heat, the phonons' widths are on average 25.4% of their frequencies, and would be 6.7% without four-phonon scattering. Four-phonon collisions make 47% of the scattering of those that carry the heat.", "Half of the heat is carried by phonons below 61 cm⁻¹, and nine tenths below 484, in a spectrum that reaches 1289 and whose widest gap runs from 752 to 910. Half is carried by free paths of over 0.53 nm, in modes that hold 3.5% of the heat capacity. Half is carried by phonons that are faster than 1.2 km/s, and half by those that live longer than 0.61 ps. These medians follow whichever modes still carry the heat, so more scattering can raise them.", "By frequency, in steps of 100 cm⁻¹ from zero, the shares of the heat are 59, 16, 4, 8, 7 and 2%, with 5% above 600. By branch, counted from the lowest at each wavevector, the first 6 carry 25, 9, 7, 3, 4 and 3%, and the other 78 together 49%.", "These are the 8 modes with the largest shares of the heat on this mesh of 245 wavevectors, each with its number of equivalent wavevectors, its frequency, speed and lifetime, and their joint share: branch 1 at q = (1/7, 0, 1/5), ×12, 22 cm⁻¹, 1.9 km/s, 4.6 ps, 15.0%; branch 1 at q = (1/7, 0, 0), ×6, 20 cm⁻¹, 2.2 km/s, 2.1 ps, 5.9%; branch 2 at q = (1/7, 0, 0), ×6, 21 cm⁻¹, 2.4 km/s, 1.4 ps, 4.3%; branch 3 at q = (1/7, 0, 0), ×6, 36 cm⁻¹, 4.1 km/s, 0.26 ps, 2.5%; branch 2 at q = (1/7, 1/7, 0), ×6, 34 cm⁻¹, 1.9 km/s, 1.4 ps, 2.0%; branch 5 at q = (1/7, 0, 2/5), ×12, 60 cm⁻¹, 1.9 km/s, 0.49 ps, 1.2%; branch 1 at q = (1/7, 0, 2/5), ×12, 31 cm⁻¹, 1.7 km/s, 0.45 ps, 1.0%; branch 5 at q = (3/7, 0, 1/5), ×12, 52 cm⁻¹, 1.2 km/s, 1.0 ps, 1.0%. The modes nearest Γ also stand for the longer waves that the mesh misses, so their shares, and those of the lowest frequencies, depend on the mesh. The four-phonon rates are sampled at random, so the lifetime and share of a mode that is scattered mostly that way can be far off.", "It would be 37% higher without four-phonon scattering, the same with one isotope of each element, and the same by relaxation times. Tunnelling between modes gives 88% of it, or 0.61 W/(m K), which is left out of the shares of the heat above. In grains of 100 nm, whose walls scatter every phonon, it is 0.69 W/(m K), or 100% as much. That includes 0.61 W/(m K) of tunnelling, which was calculated again with the walls' scattering added to the modes' widths. Of the heat in those grains, tunnelling aside, half is carried below 63 cm⁻¹ and nine tenths below 484, and the lowest three branches carry 40%. With tunnelling, the conductivity within such a grain is 0.57 W/(m K) along a, 0.57 along b and 0.91 along c. Tunnelling isn't calculated again for the mean values without four-phonon scattering and with one isotope of each element, but is held at 0.61 W/(m K).", "By the fitted force constants, the lowest optical mode at Γ is 57 cm⁻¹, with 48% of its kinetic energy on Yb, 22% on K, 20% on O (17% on O2) and 11% on P; and the lowest mode of the waves that double the cell, at M, is 8 cm⁻¹, with 93% of its kinetic energy on O (72% on O2 and 21% on O1). Under 40 cm⁻¹ the fit can be off by tens of cm⁻¹, and can hide a weak instability. A mode can be low because its atoms are heavy, so these shares needn't show which atom is held most loosely.", "At 300 K its phonons are strongly damped. Heat then also shifts their frequencies, which is left out, and can change the value by a third or more. The widths and the four-phonon share may be too high, and the conductivity too low, since the crystal has stiff bonds, with phonons up to 1289 cm⁻¹, and where such bonds swing, as in a molecular ion, this method can overstate four-phonon scattering.", "Its harmonic spectrum, by frozen waves, leaves it unsettled whether any mode is imaginary. The lowest came out at 4i cm⁻¹ at q = (1/3, 1/3, 1/6).", "The remaining notes are on the crystal's structure and ground state.", "r²SCAN puts ytterbium's filled 4f states too high, which often closes a gap. In that functional the crystal's electrons nearly fill whole bands, so the real one may well be a semiconductor.", "Spin–orbit coupling takes the ground state's density of states at the Fermi level from 0.20 to 0.00 per eV per atom."]}, "run_times": {"this_property": ["Drawing of randomly displaced supercells: 2 s on 4 vCPUs (Intel Xeon).", "r²SCAN single point, 54 runs: from 16 s (84 atoms, 2×2×2 k-mesh) to 5.3 min (140 atoms, 40 k-points) on 16 vCPUs, summing to 78 min.", "phono3py and FourPhonon, phonon Boltzmann transport with three-phonon scattering and randomly sampled four-phonon processes, after a fit of force constants to given forces (28 atoms, 245 three-phonon q-points): 3.1 min on 16 vCPUs (AMD EPYC).", "Together these used 22 vCPU-hours."]}}